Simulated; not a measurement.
{"formula": "K2VBr4Cl2", "space_group": "C2/m", "property": "electric field gradients and quadrupole couplings", "method": {"name": "r²SCAN+U+rVV10 (U = 1 eV on V)", "program": "dft", "known_error": "In our tests on 74 crystals, none a known magnet or with a U, 83 quadrupole couplings lay typically 10% from the measured ones, but small ones can be far off, and in four salts with nearly degenerate d orbitals Fe's Mössbauer splittings were mostly 1.6 to 3 times too large."}, "notes": ["The gradients are for atoms at rest. Vzz is the tensor's principal value of largest size. A coupling is the size of eQVzz/h, for the isotope's tabulated quadrupole moment Q (Stone, IAEA, INDC(NDS)-0833, 2021).", "The gradients are those of the magnetic state, whose order, uneven filling of the orbitals or slight distortion can give a site a gradient or an asymmetry that the structure's symmetry forbids. Where it makes a site's atoms differ, the largest is given. An NQR line leaves out the hyperfine field of that order, which would split it.", "The remaining notes are on the crystal's structure and ground state.", "In our tests on five chlorides and bromides, the gap in r²SCAN with a U was up to 1.5 eV too narrow.", "r²SCAN+U+rVV10 can choose the wrong magnetic order, or give one to a crystal that really has none.", "A U can give moments to a compound with one d electron that really has none, as it does the metal SrVO₃, and VO₂, whose ions really pair."], "caution": "Some of these results are doubtful; see the notes after them.", "structure": {"cell": {"a": 11.828, "b": 7.376, "c": 7.457, "beta": 129.54}, "sites": [["K", "4i", 0.249, 0, 0.7729], ["V", "2a", 0, 0, 0], ["Br", "8j", 0.0245, 0.2405, 0.2621], ["Cl", "4i", 0.2448, 0, 0.2089]], "relaxed_in": "r²SCAN+U+rVV10 (U = 1 eV on V)", "starting_structure": "a calculated one, made by putting other elements into a structure from the Materials Project or the Crystallography Open Database and relaxing it with the learned potential PET-OMat"}, "values": {"sites": {"K": {"Vzz_1e21_V_per_m2": 0.36, "asymmetry": 0.81, "isotope": "39K", "quadrupole_coupling_size_MHz": 0.531, "highest_NQR_line_MHz": 0.293}, "V": {"Vzz_1e21_V_per_m2": 5.23, "asymmetry": 0.0, "isotope": "51V", "quadrupole_coupling_size_MHz": 6.57, "highest_NQR_line_MHz": 1.41}, "Br": {"Vzz_1e21_V_per_m2": 23.9, "asymmetry": 0.12, "isotope": "79Br", "quadrupole_coupling_size_MHz": 179, "highest_NQR_line_MHz": 89.5}, "Cl": {"Vzz_1e21_V_per_m2": 8.77, "asymmetry": 0.04, "Vzz_axis": "towards a neighbouring V", "isotope": "35Cl", "quadrupole_coupling_size_MHz": 17.3, "highest_NQR_line_MHz": 8.66}}}, "ground_state": {"method": "r²SCAN+U+rVV10", "program": "dft", "energy_above_hull_meV_per_atom": 7, "magnetic_order": "antiferromagnetic", "kind_of_order_is_decided_in_this_method": false}, "notes_on_the_results": {"notes": ["By Löwdin's projections, Cl's p orbital along the axis of Vzz holds 1.70 electrons, and the two across it 1.86 each on average. These counts move charge from anions to cations, so they compare only between sites with like neighbours, and to about 0.03 electron. In our tests an imbalance of under 0.2 electron followed the gradient poorly.", "Where the asymmetry is near 1, Vzz's sign and axis say little.", "The remaining notes are on the crystal's structure and ground state.", "The magnetic order is undecided, since the lowest states are too close to rank with confidence.", "The electrons with a U may settle in several states, and this is the lowest that a search found in this cell."]}, "run_times": {"this_property": ["r²SCAN+U+rVV10 single point with electric field gradients (18 atoms, 72 k-points, spin-polarised): 74 s on 16 vCPUs (Intel Xeon).", "r²SCAN+U+rVV10 single point (18 atoms, 72 k-points, spin-polarised): 70 s on 16 vCPUs (Intel Xeon).", "Together these used 38 vCPU-minutes."]}}